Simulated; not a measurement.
{"formula": "Ag5Au2In", "space_group": "Pbam", "property": "optical response and colour of a metal", "method": {"name": "r²SCAN", "program": "dft", "known_error": "In our tests on 21 metals, its reflectance near 633 nm missed the measured one by 4 percentage points in the median, but by 19 to 28 in copper, TiN and AuAl₂, and in an earlier test by 38 in VN."}, "notes": ["The spectrum is that of independent particles, without local fields or spin–orbit coupling. The free electrons' damping isn't calculated, but taken as 0.1 eV. The transitions between bands are smeared by 0.1 eV, and their lifetimes, which would smooth peaks and dips, are left out.", "A reflectance is a flat surface's at normal incidence, and the colour is that of its mirror reflection in daylight. They and ε are means over polarisations. The film is free-standing and has that mean ε, and the sunlight is AM1.5G. The sphere is far smaller than the wavelength, and a value for a range is a mean over photon energy.", "r²SCAN puts the filled d bands of Ag and Au too high, so any transitions from them begin too low, in a true metal by some tenths of an eV.", "The lowest plasmon is taken as the first energy at which ε₁ rises through zero with an ε₂ under 2, or under 5 if that zero is sharp."], "structure": {"cell": {"a": 5.866, "b": 11.736, "c": 4.145}, "sites": [["Ag", "2a", 0, 0, 0], ["Ag", "4g", 0.0159, 0.2497, 0], ["Ag", "4h", 0.234, 0.8711, 0.5], ["Au", "4h", 0.2407, 0.624, 0.5], ["In", "2c", 0, 0.5, 0]], "relaxed_in": "r²SCAN", "starting_structure": "a calculated one from the Alexandria database"}, "values": {"unscreened_plasma_energy_of_free_electrons_eV": 7.05, "least_unscreened_plasma_energy_over_polarisations_eV": 6.73, "polarisation_of_plasmon_and_onset": "none, as they are those of the mean ε", "lowest_plasmon_eV": null, "interband_onset_eV": null, "reflectance_percent": {"450 nm": 76, "550 nm": 80, "633 nm": 81, "650 nm": 82}, "permittivity_at_633_nm": {"ε1": -16, "ε2": 8.3}, "interband_ε2": {"0.5 eV": 107, "0.75 eV": 45, "1 eV": 20, "1.25 eV": 10, "1.5 eV": 5.8, "2 eV": 7.8, "3 eV": 3.1, "5 eV": 3.8}, "plasmonic_quality_−ε1/ε2_at_633_nm": 1.9, "colour_CIELAB": {"L*": 92, "a*": -1, "b*": 3, "C*": 3}, "sunlight_absorbed_by_an_opaque_piece_percent": 15, "daylight_through_a_10_nm_film_percent": 38, "width_of_hyperbolic_range_eV": 0.0, "absorption_of_a_small_sphere_in_water_um2_per_um3": {"400 to 700 nm": 28, "700 to 1350 nm": 1.2}, "mean_interband_ε2_from_800_to_2500_nm": 29}, "ground_state": {"method": "r²SCAN", "program": "dft", "energy_above_hull_meV_per_atom": 12, "magnetic_order": "none"}, "notes_on_the_results": {"notes": ["The free electrons' plasma energy is 7.05 eV (6.7 along a, 7.0 along b and 7.4 along c). The mean ε₁ first rises through zero at 6.67 eV, but with an ε₂ of 2.8 that is too damped to count as a plasmon. With such a loss a zero counts only if its width is under a fifth of its energy, and this one's width is more than that energy. The mean ε has no plasmon up to 22 eV.", "Up to 8 eV, the mean ε₂ of the transitions between bands has local peaks of 7.7 at 2.0 eV and 4.9 at 3.7 eV. It is already over 1 at 0.3 eV, the lowest energy that is looked at, so no onset is given.", "At 633 nm, depending on the polarisation, it reflects 78% along a, 80% along b and 85% along c, a contrast of 7 points.", "Between 0.5 and 5 eV, a small sphere of it in water absorbs with its most prominent peak at 3.13 eV, where its cross-section for each volume is 97 μm² per μm³ and ε is −4.1 + 3.3i for the polarisation that absorbs most. The sphere's plasmon needs ε₁ near −3.5 and a small ε₂.", "From 6.42 eV to 6.72 eV, ε₁ is negative for one polarisation and positive for another. But to count as hyperbolic it has to be larger in size than ε₂ in both, and no such range is 0.05 eV wide. Within that stretch it comes nearest at 6.66 eV, where ε is 0.04 + 2.9i along a, −0.04 + 2.8i along b and −0.02 + 2.8i along c."]}, "run_times": {"this_property": ["r²SCAN single point with independent-particle optics (16 atoms, 216 k-points, 108-point k-mesh for the optics, 232 bands, k·p interpolation between the k-points): 4.6 min on 4 vCPUs (Intel Xeon)."]}}